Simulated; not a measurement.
{"formula": "RuMo2Se4", "space_group": "P-1", "property": "point defect", "of": {"defect": "Se vacancy", "site": ["Se", "2i", 0.2769, 0.7873, 0.7835]}, "method": {"name": "HSE06 supercell at one k-point, with the atoms held where r²SCAN left them after a search in PBEsol, and corrected for its size", "program": "VASP 6.6.1, with our DFT code for the band gap and the permittivities, our DFT code for the step to the valence-band top, and pydefect 0.10.1 for the correction", "known_error": "Seven anion vacancies' levels were 0.5 eV from measured ones on average. Any check of this hybrid's levels against measurement, here or in the notes, used r²SCAN's step from the supercell's highest filled level to the valence-band top. None was repeated with the hybrid's own step, which is used here. That step is calculated in our DFT code, and is taken to be the same in VASP."}, "caution": "Some of these results are doubtful; see the notes after them.", "values": {"host_band_gap_eV": 0.91, "stable_charges": [0], "further_charges_may_be_stable": true, "transition_levels": []}, "structure": {"cell": {"a": 6.705, "b": 6.709, "c": 6.814, "alpha": 92.14, "beta": 94.38, "gamma": 94.02}, "sites": [["Ru", "2i", 0.0504, 0.4108, 0.238], ["Mo", "2i", 0.0845, 0.7625, 0.448], ["Mo", "2i", 0.2633, 0.4589, 0.5906], ["Se", "2i", 0.1222, 0.285, 0.8825], ["Se", "2i", 0.2304, 0.1311, 0.3809], ["Se", "2i", 0.2769, 0.7873, 0.7835], ["Se", "2i", 0.3705, 0.6265, 0.2716]], "relaxed_in": "r²SCAN", "starting_structure": "a calculated one from the Materials Project"}, "ground_state": {"method": "r²SCAN", "program": "our DFT code", "energy_above_hull_meV_per_atom": 0, "magnetic_order": "none"}, "notes_on_the_results": {"notes": ["Charges from +2 to −2 were calculated, in a supercell of 56 atoms whose images lie 10.9 Å apart. There, at one mean-value k-point, away from Γ, VASP relaxed twelve defect structures with PBEsol, and then, with r²SCAN, the best at each charge that the defect held. A relaxation stops, often at its first step in the second functional, once it is predicted to gain under 4 meV more in the first or 8 meV in the second, and that gain is counted. One that runs out of steps may have up to 50 meV left. The size correction (after Kumagai and Oba) uses a static permittivity of 13.6 to 18.0 by axis. Of three sites it is on the one that is lowest at a charge of 0, by 0.22 and 0.48 eV in PBEsol. Its other charges were started only there, and on another site its levels may differ. Of the four sites that Se has, only three were calculated.", "VASP then ran HSE06 on two of the defect's structures and on the perfect cell, with the atoms held. Those are the states that were stable in r²SCAN or might become so, and the hybrid hasn't tested any other charge. The valence-band top is the perfect cell's highest level, moved by HSE06's own step from its k-point to the true top, and the gap of 0.9 eV is HSE06's by our DFT code. The step from the perfect cell's highest filled level to the valence-band top is 0.27 eV, by two HSE06 runs in our DFT code on r²SCAN's structures: the perfect supercell at its one k-point, and the crystal's own cell on a k-mesh. Having only one k-point shifts that level, usually downwards through the exact exchange, and counting the step from it cancels that error.", "A carrier is widely spread in the hybrid. In so small a cell its exchange with itself and the size correction then make its level too deep, so that isn't settled.", "A charge of +1 isn't counted, since its last carriers are probably the band's own, which only so small a cell holds near the defect.", "As the Fermi level rises through the gap, the defect's charge seems to go from +1 to 0. (+1/0) isn't settled, and came out 0.06 eV above the valence-band top and 0.85 eV below the conduction-band bottom. No negative state was found to be stable in the gap.", "Counting from the valence-band top, the study from r²SCAN's energies, in the same gap, has no level in the gap.", "At a charge of 0, its nearest Ru (at first 2.48 Å away) moves about 0.05 Å inwards, and its 2 nearest Mo (at first 2.52 Å away) move by under 0.05 Å on average. At a charge of +1, with one unpaired electron and 40% of the atoms' spin on one Ru, its nearest Ru (at first 2.48 Å away) moves by under 0.05 Å on average, and its 2 nearest Mo (at first 2.52 Å away) move about 0.05 Å outwards.", "At a charge of +1 a carrier has a wide orbital, which in so small a cell gains up to 0.11 eV too much by exchange with itself, so it may be bound that much less.", "The remaining notes are on the crystal's structure and ground state.", "At its size, the gap in r²SCAN is typically 20 to 40% too narrow, by our tests, and can be under half the real one."]}, "run_times": {"this_property": ["Our DFT code, r²SCAN single point (14 atoms, 36 k-points): 13 s on 4 vCPUs (AMD EPYC).", "Our DFT code, HSE06 single point with band energies (14 atoms, 48 k-points, bands at 1 k-point): 6.0 min on 16 vCPUs (AMD EPYC).", "Our DFT code, HSE06 single point (14 atoms, 48 k-points): 3.4 min on 16 vCPUs (Intel Xeon).", "Our DFT code, r²SCAN single point with band energies (14 atoms, 72 k-points, bands at 4 k-points): 12 s on 16 vCPUs (Intel Xeon).", "Our DFT code, r²SCAN DFPT Γ-point phonons, permittivity and Born charges with their ground state (14 atoms, 128 k-points, further k-points of its own for the field's response): 6.6 min on 16 vCPUs (AMD EPYC).", "pydefect, finite-size charge corrections, 10 runs: 1 to 3 s each on 4 vCPUs, summing to 20 s.", "Our DFT code, HSE06 single point of the perfect supercell for the step to the valence-band top (56 atoms, 1 k-point): 30 s on 16 vCPUs (Intel Xeon).", "Our DFT code, HSE06 single point with band edges for the step to the valence-band top (14 atoms, 64 k-points): 59 s on 16 vCPUs (Intel Xeon).", "Its runs, timed or not, include those on the perfect crystal, and the semilocal search for the defect's structures."]}}